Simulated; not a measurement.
{"formula": "Sr5MnFe4O10", "space_group": "Cmmm", "property": "band gap", "method": {"name": "HSE06, without phonons or spin–orbit coupling", "program": "dft", "known_error": "In our tests HSE06 and r²SCAN disagreed on which magnets are half-metals, as on Co₂MnSi and Co₂FeSi, and we have no test of one spin's gap against measurement."}, "notes": ["HSE06 exaggerates a metal's splitting of the spins, and can make a half-metal of one that really has no such gap, or no moments.", "The calculation keeps the crystal's symmetry, so it could miss a gap that needs orbitals or charges to order, or atoms to pair.", "The remaining notes are on the crystal's structure and ground state.", "r²SCAN+U can choose the wrong magnetic order, or give one to a crystal that really has none."], "caution": "The crystal's structure or ground state is in some doubt; see the notes after the results.", "structure": {"cell": {"a": 8.036, "b": 39.96, "c": 3.458}, "sites": [["Sr", "4e", 0.25, 0.25, 0], ["Sr", "8p", 0.2496, 0.1499, 0], ["Sr", "8p", 0.2493, 0.0497, 0], ["Mn", "2c", 0.5, 0, 0.5], ["Mn", "2d", 0, 0, 0.5], ["Fe", "4j", 0, 0.0999, 0.5], ["Fe", "4j", 0, 0.2, 0.5], ["Fe", "4j", 0, 0.3001, 0.5], ["Fe", "4j", 0, 0.4001, 0.5], ["O", "4h", 0.2391, 0, 0.5], ["O", "4j", 0, 0.049, 0.5], ["O", "4j", 0, 0.1501, 0.5], ["O", "4j", 0, 0.25, 0.5], ["O", "4j", 0, 0.3503, 0.5], ["O", "4j", 0, 0.4495, 0.5], ["O", "8q", 0.2472, 0.0999, 0.5], ["O", "8q", 0.2498, 0.3, 0.5]], "relaxed_in": "r²SCAN+U (U = 1.7 eV on Mn and 2.5 eV on Fe)", "starting_structure": "a calculated one from the Materials Project"}, "values": {"band_gap_eV": 0.0, "gap_of_one_spin_eV": 0.76, "sizes_of_the_largest_moments_within_atomic_spheres_μB": {"Mn": 3.81, "Fe": 3.4}}, "ground_state": {"method": "r²SCAN+U", "program": "dft", "energy_above_hull_meV_per_atom": 50, "band_gap_eV": 0.0, "magnetic_order": "ferrimagnetic", "kind_of_order_is_decided_in_this_method": false}, "notes_on_the_results": {"notes": ["It is a half-metal in HSE06: the majority spin has a gap of 0.76 eV, with the Fermi level about 0.6 eV above the gap's lower edge.", "In r²SCAN+U it isn't a half-metal.", "The remaining notes are on the crystal's structure and ground state.", "The lowest calculated mixture of competing phases rests on the fitted energy of Fe, with which that metal's compounds are usually off by 0.1 eV for each of its atoms, and seldom by over 0.3. Alloys and other metal-rich compounds of Fe are left out in r²SCAN+U, and one of them might lower the mixture.", "The crystal comes out as a metal with its U, which suits insulators: a U favours moments, and an order of charges or orbitals that would open a gap can be missed."]}, "run_times": {"this_property": ["HSE06 single point with band energies, 2 runs (40 atoms, 35 k-points, bands at 9 k-points, spin-polarised): 3.2 to 3.5 min each on 32 vCPUs (Intel Xeon).", "PBEsol+U single point, 2 runs (40 atoms, 15 k-points, spin-polarised): 36 to 40 s each on 4 vCPUs (Intel Xeon).", "PBEsol+U search for the lowest filling of the orbitals (40 atoms, 15 k-points, spin-polarised, light settings): 54 s on 16 vCPUs (Intel Xeon).", "Together these used 3.9 vCPU-hours."]}}